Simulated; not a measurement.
{"formula": "Al7Te10", "space_group": "R32", "property": "piezoelectric response", "method": {"name": "r²SCAN+rVV10, from the Berry phases and stresses of strained cells, the Born charges and the vibrations at Γ, at 0 K, with the response to a field in r²SCAN", "program": "dft", "known_error": "In our tests of r²SCAN on three crystals like wurtzite, d₃₃ was 2 to 20% from the measured one, and a soft crystal's coefficients, or those whose electrons' and atoms' parts largely cancel, can be much further off."}, "notes": ["The coefficients are the independent ones of one domain, in Voigt's notation, with x along a and y in the plane of a and b. e is for a held strain, and d for a free crystal. Both change sign in the inverted crystal.", "The values leave out spin–orbit coupling.", "The remaining notes are on the crystal's structure and ground state.", "The gap in r²SCAN+rVV10 is typically 20 to 30% too narrow, by our tests."], "caution": "Some of these results are doubtful; see the notes after them.", "values": {"largest_longitudinal_e_C_per_m2": 0.05, "largest_longitudinal_d_pC_per_N": 1.5, "largest_shear_d_pC_per_N": 3.1, "size_of_hydrostatic_d_pC_per_N": 0.0, "largest_longitudinal_g_mV_m_per_N": 19.1, "largest_thickness_coupling_k2_percent": 0.1, "largest_shear_thickness_coupling_k2_percent": 0.2, "largest_clamped_film_e31f_C_per_m2": 0.07, "largest_harvesting_figure_GPa": 0.06, "e_C_per_m2": {"e11": 0.05, "e14": -0.03}, "d_pC_per_N": {"d11": 1.5, "d14": -1.2}, "elastic_constants_GPa": {"C11": 42.2, "C12": 11.0, "C13": 12.7, "C33": 59.0, "C44": 16.6, "C14": -1.6}}, "structure": {"cell": {"a": 14.497, "c": 18.019}, "sites": [["Al", "6c", 0, 0, 0.0717], ["Al", "18f", 0.0048, 0.5905, 0.7487], ["Al", "18f", 0.0783, 0.8847, 0.2698], ["Te", "6c", 0, 0, 0.3294], ["Te", "9d", 0.4152, 0, 0], ["Te", "9e", 0.8255, 0, 0.5], ["Te", "18f", 0.0319, 0.5647, 0.3938], ["Te", "18f", 0.0574, 0.1919, 0.1289]], "relaxed_in": "r²SCAN+rVV10", "starting_structure": "a calculated one from the Materials Project"}, "ground_state": {"method": "r²SCAN+rVV10", "program": "dft", "energy_above_hull_meV_per_atom": 0, "magnetic_order": "none"}, "notes_on_the_results": {"notes": ["The longitudinal e is largest in size along a, at +0.05 C/m². Of that, −0.15 comes from the electrons with the atoms held, and +0.20 from the atoms' shifts, to which the vibration at 260 cm⁻¹ (84% Al and 16% Te, by kinetic energy) gives +0.12.", "A plate's most nearly longitudinal thickness vibration has a coupling k² of up to 0.1%, with the plate's normal along a. Along it, the static permittivity with the cell held is 8.8, and the stiffness against stretching is 42 GPa. A shear thickness vibration's k² is up to 0.2%, with the normal along (x, y, z) = (0.00, −0.98, 0.17). Its motion is along (x, y, z) = (1.00, 0.00, 0.00), with an e of 0.05 C/m² in size and a stiffness at zero field of 16.2 GPa. The static permittivity along that normal is 8.9.", "In a film that its substrate holds in the plane, the transverse coefficient e₃₁,f, which is the charge on its faces for a stretch in the plane, is up to 0.07 C/m² in size, with the film's normal along a. With that normal, e₃₁,f is −0.07 C/m² for a stretch along (x, y, z) = (0.00, 0.92, 0.38), against 0.00 for one across that. Of the −0.07, +0.13 comes from the electrons with the atoms held, and −0.20 from the atoms' shifts. The harvesting figure e₃₁,f²/ε is up to 0.06 GPa, with the normal along a, where the film's relative permittivity is 8.8.", "In size, the largest longitudinal d is 1.5 pC/N, along a. The largest voltage coefficient g of a plate with electrodes on its faces, which is d over the free crystal's permittivity, both along its normal, is 19.1 mV m/N, along a. The largest shear coefficient of any cut is 3.1 pC/N in size, with the field along (x, y, z) = (0.00, −0.98, 0.20), and the shear in a plane that contains the field. The crystal isn't polar, so an equal pressure on all sides gives no polarisation.", "No total e here reaches 0.1 C/m², and two programs' values can differ by 0.02 C/m², so e and the figures that follow from it are rough."]}, "run_times": {"this_property": ["r²SCAN+rVV10 finite-difference Γ-point phonons with their ground state (34 atoms, 3×3×3 k-mesh): 27 s on one H100 GPU.", "r²SCAN DFPT permittivity and Born charges with their ground state (34 atoms, 3×3×3 k-mesh, further k-points of its own for the field's response): 96 s on 16 vCPUs (AMD EPYC).", "r²SCAN+rVV10 single point with Berry-phase polarisation (34 atoms, 4×4×4 k-mesh): 1.8 min on 4 vCPUs (Intel Xeon 6975P-C).", "r²SCAN+rVV10 single point with Berry-phase polarisation, 2 runs (34 atoms, 4×4×4 k-mesh): 5 s each on one H100 GPU.", "r²SCAN+rVV10 single point with Berry-phase polarisation, 2 runs (34 atoms, 4×4×4 k-mesh): 31 to 41 s each on 16 vCPUs.", "Together these used 52 vCPU-minutes and 37 s of an H100."]}}